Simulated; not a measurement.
{"formula": "La5Al4", "space_group": "C2/m", "property": "Bader charges", "method": {"name": "r²SCAN, with Bader's analysis of the density", "program": "our DFT code", "known_error": "In our tests on over 100 crystals, our DFT code's and VASP's mean charges of an element differed by 0.01 e in the median, and by about 0.3 e at most, in perchlorates, where our DFT code's match a calculation with all the electrons."}, "notes": ["Sites are numbered by element in the order of the structure's list, and are given only where an element's atoms differ by 0.05 e or more.", "A Bader charge is not an oxidation state: in a salt it's usually smaller, and in an alloy it also counts how the atoms share the space.", "Our own script averages the atoms' charges, and gives any maximum of the density on a bond between two like atoms of a non-metal or metalloid to those atoms.", "Electrons between the atoms, as in an electride, count as an atom's unless the density has a maximum there."], "structure": {"cell": {"a": 10.777, "b": 5.148, "c": 10.175, "beta": 115.42}, "sites": [["La", "2a", 0, 0, 0], ["La", "4i", 0.3064, 0, 0.4217], ["La", "4i", 0.4061, 0, 0.1634], ["Al", "4i", 0.0172, 0, 0.6351], ["Al", "4i", 0.2812, 0, 0.8098]], "relaxed_in": "r²SCAN", "starting_structure": "a calculated one from the Alexandria database"}, "values": {"mean_charges_e": {"La": 0.9, "Al": -1.13}, "charges_of_unlike_sites_e": {"La1": 0.97, "La2": 0.95, "La3": 0.82, "Al1": -1.02, "Al2": -1.24}, "mean_basin_volumes_Å3": {"La": 27.2, "Al": 29.8}}, "ground_state": {"method": "r²SCAN", "program": "our DFT code", "energy_above_hull_meV_per_atom": 39, "magnetic_order": "none"}, "run_times": {"this_property": ["Our DFT code, r²SCAN single point with Bader charges (9 atoms, 400 k-points): 14 s on 16 vCPUs (AMD EPYC)."]}}